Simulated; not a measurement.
{"formula": "Ca5ZnO6", "space_group": "C2/m", "property": "spin–orbit splittings at the band edges", "method": {"name": "r²SCAN with spin–orbit coupling", "program": "dft", "known_error": "In our tests on 11 semiconductors with no atom heavier than tellurium, r²SCAN's split-off energies were typically 5% under the measured ones (in Carrier and Wei, arXiv:cond-mat/0403409), while its gaps are usually too narrow, and its spin splittings have had only one test against measurement (Sakano et al., arXiv:1205.3005)."}, "notes": ["The bands, and so the gap, were made self-consistent with spin–orbit coupling, with no atom moved.", "The crystal has an inversion, which with time reversal keeps every level twofold, so no band's spins are split.", "The remaining notes are on the crystal's structure and ground state.", "The gap in r²SCAN is typically 20 to 30% too narrow, by our tests."], "structure": {"cell": {"a": 5.769, "b": 10.009, "c": 5.758, "beta": 109.37}, "sites": [["Ca", "2a", 0, 0, 0], ["Ca", "4g", 0, 0.3361, 0], ["Ca", "4h", 0, 0.1672, 0.5], ["Zn", "2d", 0, 0.5, 0.5], ["O", "4i", 0.2589, 0, 0.7417], ["O", "8j", 0.2444, 0.3381, 0.7465]], "relaxed_in": "r²SCAN", "starting_structure": "a calculated one from the Alexandria database"}, "values": {"r²SCAN_gap_without_the_coupling_eV": 4.18, "r²SCAN_gap_with_the_coupling_eV": 4.17, "valence_top_at": "Γ", "conduction_bottom_at": "Γ", "valence_spin_splitting_meV": 0, "valence_spin_splitting_coefficient_α_eV_Å": 0, "conduction_spin_splitting_meV": 0, "conduction_spin_splitting_coefficient_α_eV_Å": 0}, "ground_state": {"method": "r²SCAN", "program": "dft", "energy_above_hull_meV_per_atom": 58, "magnetic_order": "none"}, "notes_on_the_results": {"notes": ["Without the coupling, neither edge is a threefold level that lies clear of the other bands, so no split-off energy is given."]}, "run_times": {"this_property": ["r²SCAN+SOC single point with band energies (12 atoms, 4×4×4 k-mesh, with a search for the band edges over many further k-points): 8 s on 16 vCPUs (AMD EPYC)."]}}